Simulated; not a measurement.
{"formula": "Sr4La2Sb3O2", "space_group": "I4/mmm", "property": "optical response and colour of a metal", "method": {"name": "r²SCAN+rVV10", "program": "dft", "known_error": "In our tests on 21 metals, its reflectance near 633 nm missed the measured one by 4 percentage points in the median, but by 19 to 28 in copper, TiN and AuAl₂, and in an earlier test by 38 in VN."}, "notes": ["The spectrum is that of independent particles, without local fields or spin–orbit coupling. The free electrons' damping isn't calculated, but taken as 0.1 eV. The transitions between bands are smeared by 0.1 eV, and their lifetimes, which would smooth peaks and dips, are left out.", "A reflectance is a flat surface's at normal incidence, and the colour is that of its mirror reflection in daylight. They and ε are means over polarisations. The film is free-standing and has that mean ε, and the sunlight is AM1.5G. The sphere is far smaller than the wavelength, and a value for a range is a mean over photon energy.", "r²SCAN+rVV10 misplaces the f levels of La, so the transitions from or to them are unreliable.", "The lowest plasmon is taken as the first energy at which ε₁ rises through zero with an ε₂ under 2, or under 5 if that zero is sharp. The strongest peak of energy loss can lie far higher."], "values": {"unscreened_plasma_energy_of_free_electrons_eV": 2.04, "least_unscreened_plasma_energy_over_polarisations_eV": 0.25, "polarisation_of_plasmon_and_onset": "across c", "lowest_plasmon_eV": 0.92, "interband_onset_eV": null, "width_of_clear_window_above_plasmon_eV": 0.72, "reflectance_percent": {"450 nm": 33, "550 nm": 32, "633 nm": 28, "650 nm": 28}, "permittivity_at_633_nm": {"ε1": 10, "ε2": 2.7}, "interband_ε2": {"0.5 eV": 3.6, "0.75 eV": 1.5, "1 eV": 0.45, "1.25 eV": 1.1, "1.5 eV": 1.2, "2 eV": 3.0, "3 eV": 7.0, "5 eV": 7.5}, "colour_CIELAB": {"L*": 63, "a*": -4, "b*": -2, "C*": 5}, "sunlight_absorbed_by_an_opaque_piece_percent": 72, "daylight_through_a_10_nm_film_percent": 52, "width_of_hyperbolic_range_eV": 0.52, "absorption_of_a_small_sphere_in_water_um2_per_um3": {"400 to 700 nm": 8.8, "700 to 1350 nm": 2.3}, "mean_interband_ε2_from_800_to_2500_nm": 1.5}, "structure": {"cell": {"a": 4.917, "c": 26.419}, "sites": [["Sr", "8g", 0, 0.5, 0.0842], ["La", "4e", 0, 0, 0.3056], ["Sb", "2a", 0, 0, 0], ["Sb", "4e", 0, 0, 0.1785], ["O", "4e", 0, 0, 0.3931]], "relaxed_in": "r²SCAN+rVV10", "starting_structure": "a calculated one from the Alexandria database"}, "ground_state": {"method": "r²SCAN+rVV10", "program": "dft", "energy_above_hull_meV_per_atom": 61, "magnetic_order": "none"}, "notes_on_the_results": {"notes": ["The free electrons' plasma energy is 2.04 eV (2.5 across c and 0.2 along c). The plasmon is given for light polarised across c, where the crystal conducts best. With the transitions between bands, the lowest plasmon lies at 0.92 eV, where that polarisation's ε₁ rises through zero and ε₂, with the free electrons' part, is 1.5. By axis, the lowest plasmons are: 0.92 eV across c and none under 8 eV (a zero at 5.79 eV is too damped) along c.", "Up to 8 eV, the mean ε₂ of the transitions between bands has local peaks of 8.7 at 2.6 eV and 8.9 at 3.7 eV. For light polarised across c, the ε₂ of the transitions between bands is already over 1 at 0.3 eV, the lowest energy that is looked at, so no onset is given. But it falls under 1 higher up. Counting only energies below 5 eV, it stays there longest from 0.84 eV, and that stretch ends at 1.64 eV. It stays under 1 from the plasmon up to 1.64 eV, which is a clear window of 0.72 eV.", "At 633 nm, depending on the polarisation, it reflects 26% across c and 32% along c, a contrast of 6 points.", "Between 0.5 and 5 eV, a small sphere of it in water absorbs with its most prominent peak at 0.80 eV, where its cross-section for each volume is 22 μm² per μm³ and ε is −2.8 + 2.4i for the polarisation that absorbs most. By 5 eV that cross-section has risen further, to 56. The sphere's plasmon needs ε₁ near −3.5 and a small ε₂.", "From 0.3 eV, the lowest energy that is looked at, to 0.82 eV the crystal is hyperbolic: ε₁ is negative for one polarisation and positive for another, and in both larger in size than ε₂. The loss matters least at 0.37 eV, where ε is −34 + 14i across c and 12 + 3.4i along c. Its upper end is set by the negative ε₁, and just beyond it ε is −2.0 + 2.1i across c."]}, "run_times": {"this_property": ["r²SCAN+rVV10 single point with independent-particle optics (11 atoms, 243 k-points, 193 bands, k·p interpolation between the k-points): 2.3 min on 4 vCPUs (AMD EPYC)."]}}